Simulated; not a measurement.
{"material": "amorphous Si₆₉Ba₃₁ oxynitride with 50% N", "nominal_atomic_percent": {"Ba": 13.18, "N": 28.74, "O": 28.74, "Si": 29.34}, "how_its_cells_were_made": "The learned potential PET-MAD-S 1.6 cooled 6 melts of about 100 atoms (starting temperature 3800 to 4200 K) at 84 to 93 K/ps, with its pressure corrected to DFT's, to 45% of their starting temperature, and then to 300 K in a few ps. VASP, in r²SCAN+rVV10 without spin, then relaxed each glass's atoms and volume at 0 K. Springs kept the hot anions from pairing. So fast a quench leaves more disorder than a real glass has, and the composition may really crystallise or unmix.", "cell": "Number 3 of 6. One cell's values scatter about the glass's.", "atoms_in_the_cell": {"Ba": 13, "N": 28, "O": 29, "Si": 29}, "structure": {"method": "A learned potential's quench, last relaxed in r²SCAN+rVV10 by our DFT code.", "cubic_cell_side_angstrom": 11.341, "positions_angstrom": {"Ba": [[3.79, 4.05, 7.83], [5.68, 8.37, 2.29], [8.67, 5.89, 11.33], [1.93, 0.08, 7.19], [2.04, 6.83, 10.92], [7.04, 2.67, 5.39], [10.79, 10.49, 10.52], [3.88, 0.65, 2.56], [0.01, 3.62, 2.17], [8.61, 0.95, 2.26], [6.58, 2.11, 10.97], [8.51, 5.88, 7.37], [3.24, 5.4, 3.25]], "N": [[4.45, 8.47, 9.98], [9.98, 6.41, 4.94], [9.91, 4.49, 9.41], [8.5, 4.21, 3.16], [5.03, 7.08, 4.57], [5.32, 10.62, 0.43], [6.62, 10.45, 9.2], [2.82, 10.92, 10.37], [0.16, 2.19, 7.84], [9.48, 9.23, 5.69], [7.68, 11.25, 4.68], [0.24, 8.55, 0.96], [2.51, 2.42, 9.72], [3.11, 9.13, 1.23], [9.36, 2.85, 6.51], [7.0, 7.65, 8.67], [11.31, 4.9, 6.88], [0.08, 6.87, 8.84], [0.19, 9.56, 7.9], [4.82, 1.34, 9.06], [10.37, 0.27, 4.02], [0.96, 7.41, 6.14], [11.25, 2.22, 10.64], [7.79, 6.94, 4.0], [9.66, 0.1, 6.87], [1.19, 7.99, 3.23], [6.48, 4.5, 0.99], [10.21, 6.19, 2.18]], "O": [[1.81, 0.77, 4.57], [4.53, 7.93, 7.08], [1.24, 4.39, 9.17], [6.88, 8.53, 11.19], [2.36, 8.25, 8.42], [5.97, 6.12, 10.39], [4.19, 10.27, 7.89], [6.5, 2.39, 2.69], [3.04, 8.82, 5.07], [8.86, 3.09, 0.17], [2.47, 2.87, 3.3], [0.82, 9.91, 5.08], [9.03, 9.35, 8.51], [0.42, 2.83, 5.1], [2.98, 2.65, 5.98], [9.03, 1.81, 9.12], [2.12, 4.2, 0.73], [8.08, 10.93, 0.17], [4.33, 6.33, 1.1], [4.27, 4.32, 10.62], [6.53, 5.22, 6.06], [7.05, 9.42, 6.73], [1.04, 5.26, 4.37], [3.86, 1.96, 0.32], [5.94, 4.83, 3.61], [5.98, 0.41, 6.77], [9.79, 8.6, 3.18], [5.3, 9.79, 4.99], [1.27, 10.68, 2.53]], "Si": [[0.8, 7.99, 7.82], [10.95, 7.72, 2.34], [11.0, 3.27, 6.48], [6.74, 10.22, 10.96], [0.22, 5.97, 5.53], [11.25, 5.23, 8.62], [4.54, 8.34, 5.49], [0.6, 11.1, 3.99], [7.42, 9.2, 8.29], [9.21, 7.95, 4.6], [3.9, 8.72, 8.37], [6.02, 7.7, 9.99], [3.52, 1.07, 10.15], [6.56, 10.58, 5.72], [3.86, 9.85, 11.2], [3.04, 3.33, 11.13], [5.24, 5.31, 0.27], [0.87, 2.73, 9.38], [10.02, 9.79, 7.26], [1.97, 2.42, 4.75], [9.13, 5.75, 3.47], [5.43, 11.33, 8.3], [9.75, 1.64, 7.63], [1.47, 8.43, 4.86], [6.36, 6.07, 4.67], [9.3, 10.98, 5.18], [6.9, 3.98, 2.54], [9.78, 2.95, 10.19], [1.57, 9.13, 1.9]]}}, "density": {"method": "The volume that VASP's r²SCAN+rVV10 gave after the learned potential's quench.", "known_error": "It was 4% from the measured density (root mean square) in 45 oxide glasses and dense films.", "g_per_cm3": 3.93}, "thermal_conductivity": {"method": "Calculated by the harmonic theory of Allen and Feldman, in r²SCAN+rVV10 without spin, by our plane-wave PAW DFT code. That relaxed the cell's atoms again at its volume, to 0.003 eV/Å, and found its force constants by perturbation theory, at 500 eV and Γ. They were interpolated to 4×4×4 wavevectors, with the long-ranged forces of the Born charges. A mode's diffusivity sums its couplings to the others by the heat flux, and we gave that sum's delta function a Gaussian's standard deviation of 1.4 meV, which is four spacings of the lower half of the modes. The modes have Bose–Einstein statistics, and the structure is frozen at every temperature. Anharmonicity, the long free paths of sound waves, any electrons' heat and a film's interfaces are left out.", "known_error": "It usually reads low, and it failed its check on films. For about 55 bulk oxide glasses at room temperature, it gave a median 0.8 of the measured value, and 0.65 to 1.1 for eight in ten. About a quarter of those were measured as diffusivities, which we multiplied by our own heat capacities. For 19 oxide and nitride films the median was 0.8 too, but that range was 0.5 to 1.6, and it predicted the changes between one laboratory's films no better than assuming none. In–Zn and In–Ga–Zn oxides read 0.45 to 0.75, and no oxide of Hf or Zr could be checked. Other temperatures are nearly unchecked, and the cold values can be much lower still, as Si₃N₄'s was at 100 K.", "at_300_k_w_per_m_k": 0.613, "along_x_y_and_z_at_300_k_w_per_m_k": [0.7, 0.627, 0.513], "by_temperature_w_per_m_k": {"100 K": 0.292, "150 K": 0.411, "200 K": 0.499, "250 K": 0.564, "300 K": 0.613, "400 K": 0.681, "500 K": 0.722, "600 K": 0.749}}, "dielectric_response": {"method": "Perturbation theory in r²SCAN+rVV10 by our DFT code, on a shifted 2×2×2 mesh, with the ions' part from the harmonic modes at Γ. One soft mode can dominate that part in a cell.", "known_error": "These weren't themselves checked against measurements. In 356 oxide cells both constants were a median 2% above those of a method in VASP, whose static constant erred by about 25% against measured oxides. That one was 1.6 to 1.8 times too high for five of nine films with much La or Zr, and only 0.4 to 0.6 of the four highest measured constants, those of Nb₂O₅, SrTa₂O₆, LaLuO₃ and a bismuth borate.", "electronic_dielectric_constant": 3.38, "static_dielectric_constant": 11.6, "mean_born_charges_e": {"Ba": 2.68, "N": -2.33, "O": -1.99, "Si": 3.04}}, "run_times": ["r²SCAN+rVV10 relaxation, perturbation theory with a field and Allen–Feldman sums in our DFT code (99 atoms): 453 s on 16 vCPUs (Intel Xeon)."]}